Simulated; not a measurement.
{"formula": "ScMg2ZrAg2Au2", "space_group": "P-4m2", "property": "Mössbauer parameters", "of": {"nucleus": "197Au"}, "method": {"name": "r²SCAN", "program": "dft", "known_error": "Those of linear gold(I) were 11 to 38% too small, and those of square-planar gold(III) up to 1.9 mm/s off, most of all where the measured one is near zero."}, "notes": ["Spin–orbit coupling is left out, which can move the gradients at and beside Au. In our tests it moved some heavy elements' by next to nothing, and Bi's in Bi₂Se₃ by over half.", "The line was fitted to shifts from −1.47 to +2.45 mm/s, so one outside that range may be further off."], "values": {"sites": {"Au": {"isomer_shift_mm_per_s": null, "quadrupole_splitting_mm_per_s": -0.28, "Vzz_1e21_V_per_m2": -2.57, "asymmetry": 0.48, "Vzz_axis": "at right angles to c"}}}, "structure": {"cell": {"a": 4.734, "c": 6.663}, "sites": [["Sc", "1a", 0, 0, 0], ["Mg", "1b", 0.5, 0.5, 0], ["Mg", "1d", 0, 0, 0.5], ["Zr", "1c", 0.5, 0.5, 0.5], ["Ag", "2g", 0, 0.5, 0.2483], ["Au", "2g", 0, 0.5, 0.745]], "relaxed_in": "r²SCAN", "starting_structure": "a calculated one from the Open Quantum Materials Database"}, "ground_state": {"method": "r²SCAN", "program": "dft", "energy_above_hull_meV_per_atom": 3, "magnetic_order": "none"}, "notes_on_the_results": {"notes": ["The parameters are for atoms at rest. Velocities are for the γ ray of 77.3 keV. The splitting has the sign of eQVzz, for the ground level's tabulated quadrupole moment Q of +547 mb (Stone, IAEA, INDC(NDS)-0833, 2021).", "At Au the isomer shift comes out as +5.34 mm/s.", "At Au, a coarser mesh of k-points changes the quadrupole splitting by 0.02 mm/s.", "By Löwdin's projections in the DFT code, Au's d orbitals hold 9.65 electrons, and dxy + dx²−y² − (dxz + dyz)/2 − dz² is +0.02, with z along the axis of Vzz. These counts move charge from anions to cations, so they compare only between sites with like neighbours, and to about 0.03 electron. A positive imbalance makes Vzz more positive, but uneven p orbitals, which aren't counted, often outweigh it.", "The isomer shift is against a source in Pt, from the density at the nucleus by a straight line that is fitted to the measured shifts of 12 sites. It misses those by nearly a fifth of their range, so the shift isn't given as a value."]}, "run_times": {"this_property": ["r²SCAN single point with electric field gradients (8 atoms, 2,592 k-points): 88 s on 4 vCPUs (Intel Xeon).", "r²SCAN single point with electric field gradients on a coarser k-mesh as a check (8 atoms, 1,280 k-points): 82 s on 4 vCPUs (Intel Xeon).", "r²SCAN single point (8 atoms, 576 k-points): 35 s on 4 vCPUs (AMD EPYC).", "Together these used 14 vCPU-minutes."]}}